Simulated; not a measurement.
{"formula": "C2H10CeCl3O3", "space_group": "P-1", "property": "refractive index and optical absorption", "method": {"name": "r²SCAN+rVV10 by independent particles, moved to HSE06's gap, without excitons, local fields, phonons or spin–orbit coupling", "program": "dft", "known_error": "We have no test on magnets, and in our tests on 54 other crystals with direct gaps over 1.2 eV, it missed the refractive index measured below the gap by 3% on average."}, "notes": ["Spin–orbit coupling, which is left out, splits a partly filled f shell, and may change the gap and this spectrum markedly.", "The onsets share the error of HSE06's gap. We have no test on such magnets, and in our tests on 44 magnetic insulators of 3d metals HSE06 missed the measured gap by 0.7 eV on average.", "Coordinates of k are in the reciprocal axes of the conventional cell.", "The remaining notes are on the crystal's structure and ground state.", "r²SCAN leaves the 4f electron of trivalent Ce at the Fermi level, which can make an insulator a metal. A partly filled 4f shell has several states in r²SCAN, and a calculation can end in one that is up to 0.1 eV per atom above the lowest.", "r²SCAN+rVV10 can choose the wrong magnetic order, or give one to a crystal that really has none."], "caution": "Some of these results are doubtful; see the notes after them.", "values": {"refractive_index_at_long_wavelengths": 1.56, "electronic_permittivity": 2.43, "refractive_index_at_589_nm": 1.57, "refractive_index_at_589_nm_by_polarisation": {"at 44° from c": 1.54, "at 40° from a": 1.57, "at 30° from b": 1.6}, "birefringence_at_long_wavelengths": 0.061, "birefringence_at_589_nm": 0.063, "abbe_number": 78, "onset_of_direct_absorption_at_1_per_μm_eV": 4.71, "onset_above_band_gap_eV": 0.04, "onset_of_direct_absorption_at_10_per_μm_eV": 8.22, "direct_absorption_at_589_nm_per_μm": 0, "efficiency_of_an_ideal_solar_cell_0.5_μm_thick_by_direct_absorption_percent": 0.0}, "structure": {"cell": {"a": 6.936, "b": 8.703, "c": 8.627, "alpha": 65.73, "beta": 73.05, "gamma": 89.29}, "sites": [["Ce", "2i", 0.0999, 0.2741, 0.4249], ["H", "2i", 0.0695, -0.0138, 0.7714], ["H", "2i", 0.1781, 0.5638, 0.0551], ["H", "2i", 0.2012, 0.2278, 0.8654], ["H", "2i", 0.2117, 0.0052, 0.9532], ["H", "2i", 0.3498, 0.7508, 0.1401], ["H", "2i", 0.3947, 0.1425, 0.7464], ["H", "2i", 0.4743, 0.7243, 0.9411], ["H", "2i", 0.4352, 0.785, 0.6436], ["H", "2i", 0.4562, 0.6389, 0.5852], ["H", "2i", 0.4679, 0.3957, 0.8583], ["C", "2i", 0.2371, 0.1217, 0.8308], ["C", "2i", 0.4124, 0.6604, 0.0866], ["O", "2i", 0.1015, 0.1078, 0.7371], ["O", "2i", 0.2583, 0.5245, 0.1376], ["O", "2i", 0.4685, 0.2882, 0.3858], ["Cl", "2i", 0.0723, 0.7273, 0.8397], ["Cl", "2i", 0.2207, 0.5209, 0.5366], ["Cl", "2i", 0.2495, 0.9881, 0.3734]], "relaxed_in": "r²SCAN+rVV10", "starting_structure": "a measured one from the Crystallography Open Database"}, "ground_state": {"method": "r²SCAN+rVV10", "program": "dft", "energy_above_hull_meV_per_atom": 84, "magnetic_order": "ferromagnetic", "kind_of_order_is_decided_in_this_method": false}, "notes_on_the_results": {"notes": ["Every transition is moved up by 3.66 eV, which makes the least direct gap 4.67 eV, as in HSE06. That is also its band gap.", "The transition across r²SCAN+rVV10's least direct gap, at the zone-boundary point k = (0, 0.5, 0.5), is forbidden or nearly so: its Kane energy 2|p|²/m is under 0.01 eV. No transition at that point up to 3.0 eV higher has a mean Kane energy of 1 eV.", "Some polarisation reaches 1 per μm at 4.67 eV, but from 5.46 to 6.92 eV none does, and only at 7.39 eV do they all. The first polarisation lies at 32° from b and the last at 37° from a, 84° apart. In between, the strongest absorption falls back to 0.00 per μm, at 5.03 eV.", "Up to 12 eV, the mean ε₂, smoothed, has peaks of 0.16 at 7.0 eV and 0.61 at 8.6 eV.", "The shift exceeds the gap that it corrects, so the strength of the absorption near the edge is uncertain. Where that absorption is strong, the index is uncertain too, even at long wavelengths. In a magnet one shift for all transitions is crude, and those within an ion's own shell, which colour many such crystals, are missing. Local fields would lower the index and the absorption most for light polarised perpendicular to its chains. r²SCAN+rVV10 misplaces the f levels of Ce, so the transitions from or to them are unreliable.", "A weaker band lies below the main absorption, and the onset at 1 per μm may be either's.", "The remaining notes are on the crystal's structure and ground state.", "The magnetic order is undecided, since the lowest states are too close to rank with confidence.", "The gap depends on the order: in r²SCAN+rVV10 and on the same k-points, another state, with opposed spins and no net moment, has a gap that is 0.05 eV wider.", "Beside the open 4f shell of trivalent Ce, the gap in r²SCAN+rVV10 usually opens at the 4f levels, and one of this size was typically a third of HSE06's in our tests."]}, "run_times": {"this_property": ["HSE06 single point with band energies (38 atoms, 18 k-points, bands at 6 k-points, spin-polarised): 8.3 min on 16 vCPUs (AMD EPYC).", "r²SCAN+rVV10 single point with independent-particle optics, with its SCF unconverged, 2 runs (38 atoms, 96 k-points, 126 empty bands, spin-polarised): 5.9 to 13 min each on 16 vCPUs (AMD EPYC).", "r²SCAN+rVV10 single point with independent-particle optics (38 atoms, 96 k-points, 126 empty bands, spin-polarised): 22 min on 32 vCPUs (AMD EPYC).", "r²SCAN+rVV10 single point with independent-particle optics (38 atoms, 96 k-points, 1 k-point for the optics, 71 empty bands, spin-polarised): 14 min on 16 vCPUs (AMD EPYC).", "Together these used 23 vCPU-hours."]}}